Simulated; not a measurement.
{"material": "perovskite LaLuO₃, as a (001) film at −2% biaxial strain", "wanted": "its permittivity, soft modes and gap, as a capacitor's dielectric", "series": ["perovskite LaMO₃, as a (001) film at −2% biaxial strain: M changes", "perovskite LaLuO₃, as a (001) film under biaxial strain: the strain changes", "perovskite LaLuO₃, as a (hkl) film at −2% biaxial strain: the film's plane changes"], "method": "Plane-wave PAW DFT in VASP 6.6.1 (a patched build, r10), at 0 K and without spin, in a neutral periodic cell, La₄Lu₄O₁₂. It has a cutoff of 600 eV, mostly the GW potentials, a correction for Pulay stress, and 16 k-points, moved a quarter of a step off Γ. The 4f shell of Lu is held in the core. The learned potential PET-MAD searched for distortions from 34 shaken starts, in 2 orientations, and PBEsol relaxed its lowest minimum. Each functional relaxed the atoms and the lattice itself, and went on downhill wherever a vibration at Γ was unstable, alone or with a strain, whose stiffness was taken from the learned potential. So only distortions with this cell's period were tried. The film is a bulk cell with no surfaces, which can stretch and shear out of its plane. Its strain is counted from the stress-free cell's lattice in the same functional, made cubic at its own volume, and is positive in tension. Force constants are by central differences: along all 57 directions in PBEsol, and along the soft and polar ones (11 in r²SCAN+rVV10 and 11 in the LDA) in the others, with PBEsol's between the rest. Optical permittivities and Born charges are by perturbation theory, which VASP doesn't have for meta-GGAs. So each permittivity that is labelled r²SCAN+rVV10 has that functional's structure and forces, but PBEsol's optical part and Born charges on that structure. For fields of 1 MV/cm, the atoms are relaxed at fixed strain under the field's forces on their zero-field Born charges, with the symmetry that the field leaves. Gaps are on a finer mesh through Γ. A hybrid's is for the r²SCAN+rVV10 structure, as PBEsol's gap there plus the hybrid's change from it on a coarse mesh. The dielectric-dependent hybrid is PBE0 with its share of exact exchange set to 1 over PBEsol's mean optical permittivity there.", "definitions": "Permittivities are relative and at fixed strain, for one domain with classical ions at 0 K, and have no part from moving walls, hopping defects or carriers. a, b and c are the conventional axes of the ideal perovskite structure, as this cell deforms them. Where it shears them, values along a, b and c are along the three perpendicular directions that lie nearest to them. A mean is a third of the trace. A numerical range is for every force constant being 0.1 eV/Å² stiffer or softer, and a permittivity is given as over a value where a direction that carries a dipole is too flat to resolve. The permittivity between two fields is the change in electric displacement over the change in field, each applied to the relaxed cell. An axis's soft mode is the lowest transverse vibration that gives at least a tenth of the ions' permittivity along it, or else the one that gives most. Where several give about a tenth, a slight change in the forces can change which that is. Even with no strain, a film's plane can split equal vibrations, and so their share. A negative frequency is an imaginary one. A polar distortion is one that allows a polarisation which the ions on their ideal sites wouldn't, and may be only a dopant's off-centring. Shifts are from the nearest ideal sites, less the anions' mean shift. Their polarisation has no part from the electrons, and includes that of the atoms that move around a dopant or vacancy, which isn't ferroelectricity. Space groups hold within 0.012 Å, and coordinations are Hoppe's effective ones. A cell's framework is the bonds of the cations on Lu's sites, up to 1.3 times each one's mean length. The cell counts as its phase while it keeps most of the ideal framework's bonds, gains few others, and keeps roughly its shape, so it may be tilted, distorted, or rebuilt around a dopant.", "known_errors": ["Against measurements, where the first method is judged by marks that were set beforehand. In these checks alone, a cell with any polar distortion counts as having a 1/ε of 0, since none of the measured crystals is ferroelectric.", "1/ε of zirconates, hafnates, scandates and like perovskites at room temperature, in r²SCAN+rVV10, PBEsol and the LDA: 22 values are off by a mean 10%, 13% and 11%, or with signs −2.5%, −8% and −2.3% (mark 20%). That passes.", "1/ε between undoped oxides or their axes, in r²SCAN+rVV10, PBEsol and the LDA: 20 changes are off by 23%, 24% and 26% of their mean size (mark 50%); the sign is right in 20, 20 and 20 of 20 (mark 80%). That passes. Scored again afterwards, with each polar cell's own permittivity: 20 changes are off by 24%, 26% and 26% of their mean size; the sign is right in 20, 19 and 20 of 20.", "Anatase's soft mode under strain, with no measurement on strained rutile, in r²SCAN+rVV10, PBEsol and the LDA: 3 changes are off by 113%, 121% and 62% of their mean size (mark 50%); the sign is right in 3, 3 and 3 of 3 (mark 100%). That misses.", "The permittivity in a field has no check against measurements for such oxides.", "Undoped oxides' soft modes at room temperature, in r²SCAN+rVV10, PBEsol and the LDA: 11 values are off by a mean 17%, 27% and 15%, or with signs −14%, −27% and −9% (mark 15%). That misses.", "Lattice constants from rutile to RuO₂, IrO₂ and SnO₂, in r²SCAN+rVV10, PBEsol and the LDA: 6 changes are off by 10%, 17% and 16% of their mean size (mark 20%); the sign is right in 6, 6 and 6 of 6 (mark 100%). That passes.", "Undoped oxides' lattice constants at room temperature, in r²SCAN+rVV10, PBEsol and the LDA: 12 values are off by a mean 0.2%, 0.3% and 1.2%, or with signs −0.2%, −0.3% and −1.2% (mark 0.5%). That passes.", "Undoped oxides' optical permittivity, which for the first method is PBEsol's on its structure, in r²SCAN+rVV10, PBEsol and the LDA: 7 values are off by a mean 15%, 16% and 15%, or with signs 15%, 16% and 15% (mark 10%). That misses.", "Undoped oxides' gaps, mostly optical ones, in HSE06, the dielectric-dependent hybrid, r²SCAN+rVV10, PBEsol and the LDA: 18 values are off by a mean 8%, 6%, 29%, 42% and 40%, or with signs −2.6%, 3.0%, −29%, −42% and −40% (mark 10%); 11 changes are off by 38%, 20%, 38%, 48% and 43% of their mean size (mark 50%); the sign is right in 10, 11, 10, 9 and 10 of 11 (mark 80%). That passes.", "A ferroelectric cell's permittivity is that of one frozen domain. So a dopant or strain that makes it more polar can lower it here, and yet raise it at room temperature, by bringing the Curie point nearer. No such permittivity has a check against measurements.", "A finer k-mesh moved a soft mode's force constant by up to 0.1 eV/Å² in rutile, anatase and SrTiO₃, which is about 3% of a permittivity of 100, and 30% of one of 1,000. Equivalent axes can differ by as much. Four cases were repeated whole on finer meshes, which moved their gaps by under 1%.", "In the first 63 repeats in Quantum ESPRESSO, with other potentials, PBEsol's 1/ε differed by a median 3%. Soft crystals differed more: KTaO₃'s permittivity was about 330 here and 2,500 there, and BaO's 109 and 75.", "The learned potential slightly favours polar forms. Of the first 135 cells that were searched again from another seed, two ended lower, by 1 and 4 meV per formula unit. "], "static_permittivity_normal_to_the_film": {"r²SCAN+rVV10": 31.3, "PBEsol": 33.0, "LDA": 31.2}, "static_permittivity_along_a_b_c": {"r²SCAN+rVV10": [23.0, 30.2, 31.2], "PBEsol": [23.8, 35.7, 32.9], "LDA": [22.5, 33.9, 31.1]}, "mean_static_permittivity": {"r²SCAN+rVV10": 28.1, "PBEsol": 30.8, "LDA": 29.2}, "optical_permittivity_along_a_b_c": {"PBEsol on the r²SCAN+rVV10 structure": [4.72, 4.53, 4.76], "PBEsol": [4.73, 4.51, 4.77], "LDA": [4.75, 4.54, 4.79]}, "normal to the film": {"static_permittivity's_numerical_range": {"r²SCAN+rVV10": [30.4, 32.3], "PBEsol": [31.9, 34.2], "LDA": [30.2, 32.2]}, "permittivity_between_fields_of_±1_MV_per_cm": {"r²SCAN+rVV10": 31.6, "PBEsol": 33.1, "LDA": 31.4}, "polarisation_gained_in_each_field_uC_per_cm2": {"r²SCAN+rVV10": [2.71, 2.71], "PBEsol": [2.84, 2.84], "LDA": [2.69, 2.69]}, "energy_stored_in_each_field_J_per_cm3": {"r²SCAN+rVV10": [1.37, 1.37], "PBEsol": [1.43, 1.43], "LDA": [1.35, 1.35]}}, "soft_mode_along_a_b_c_per_cm": {"r²SCAN+rVV10": [137, 78, 77], "PBEsol": [133, 71, 74], "LDA": [138, 72, 78]}, "its_share_of_the_ions'_permittivity": {"r²SCAN+rVV10": [0.18, 0.12, 0.15], "PBEsol": [0.19, 0.24, 0.17], "LDA": [0.18, 0.21, 0.16]}, "the_cell's_lowest_and_highest_optical_vibration_per_cm": {"PBEsol": [71, 663]}, "gap_eV": {"r²SCAN+rVV10": 5.12, "PBEsol": 4.51, "LDA": 4.45, "HSE06": 6.53, "dielectric-dependent hybrid": 6.91}, "dielectric-dependent_hybrid's_share_of_exact_exchange": 0.214, "space_group": {"r²SCAN+rVV10": "P2_1/m", "PBEsol": "P2_1/m", "LDA": "P2_1/m"}, "a_b_c_A": {"r²SCAN+rVV10": [4.067, 4.067, 4.225], "PBEsol": [4.055, 4.055, 4.212], "LDA": [4.022, 4.022, 4.18]}, "angles_deg": {"r²SCAN+rVV10": [90.0, 88.4, 90.0], "PBEsol": [90.0, 88.3, 90.0], "LDA": [90.0, 88.3, 90.0]}, "volume_per_formula_unit_A3": {"r²SCAN+rVV10": 69.85, "PBEsol": 69.23, "LDA": 67.6}, "mean_polar_shift_of_Lu_along_a_b_c_A": {"r²SCAN+rVV10": [0.0, 0.0, 0.0], "PBEsol": [0.0, 0.0, 0.0], "LDA": [0.0, 0.0, 0.0]}, "mean_angle_at_the_anions_that_join_octahedra_deg": {"r²SCAN+rVV10": 143.0, "PBEsol": 142.3, "LDA": 142.5}, "as_a_film": {"normal_along_a_b_c": [-0.01, 0.0, 1.0], "mean_stress_in_the_plane_GPa": {"r²SCAN+rVV10": -5.9, "PBEsol": -5.7, "LDA": -6.0}, "energy_over_the_stress-free_cell_meV_per_formula_unit": {"r²SCAN+rVV10": 52.6, "PBEsol": 50.1, "LDA": 51.0}}, "what_explains_them_in_r²SCAN+rVV10": {"by_element": {"La": {"mean_bond_A": 2.475, "shortest_bond_A": 2.347, "coordination": 5.9, "largest_shift_A": 0.3, "mean_PBEsol_born_charge_along_a_b_c_e": [4.28, 3.82, 4.33]}, "Lu": {"mean_bond_A": 2.171, "shortest_bond_A": 2.142, "coordination": 6.0, "largest_shift_A": 0.0, "mean_PBEsol_born_charge_along_a_b_c_e": [3.9, 3.81, 3.82]}, "O": {"largest_shift_A": 0.74, "mean_PBEsol_born_charge_along_a_b_c_e": [-2.73, -2.54, -2.72]}}, "framework's_bonds": {"ideal": 24, "lost": 0, "new": 0}, "valence_edge": {"over_the_mean_potential_at_the_oxygen_cores_eV": 121.42, "elements'_shares": {"O": 0.91, "Lu": 0.08}}, "conduction_edge": {"over_the_mean_potential_at_the_oxygen_cores_eV": 126.54, "elements'_shares": {"La": 0.67, "Lu": 0.3}}}, "changes": {"from": "perovskite LaLuO₃, as a (001) film at 0% biaxial strain", "1000 over the static permittivity normal to the film": {"r²SCAN+rVV10": -4.4, "PBEsol": -4.8, "LDA": -4.9, "methods_agree_on_the_sign": "yes"}, "1000 over the mean static permittivity": {"r²SCAN+rVV10": 1.2, "PBEsol": 0.2, "LDA": 0.2, "methods_agree_on_the_sign": "too close to tell"}, "the permittivity between fields of ±1 MV/cm normal to the film": {"r²SCAN+rVV10": 3.9, "PBEsol": 4.5, "LDA": 4.2, "methods_agree_on_the_sign": "yes"}, "the gap, in eV": {"r²SCAN+rVV10": 0.0, "PBEsol": 0.0, "LDA": 0.01, "HSE06": -0.06, "dielectric-dependent hybrid": -0.06, "methods_agree_on_the_sign": "too close to tell"}}, "r²SCAN+rVV10_structure": {"cell_A": [[4.187, 0.0, 4.223], [-3.948, 0.0, 4.223], [0.0, -8.134, 0.0]], "fractional_positions": {"La": "0.9499 0.9916 0.5000; 0.0501 0.0084 0.0000; 0.4517 0.5151 0.5000; 0.5483 0.4849 0.0000", "Lu": "0.0000 0.5000 0.7500; 0.0000 0.5000 0.2500; 0.5000 0.0000 0.7500; 0.5000 0.0000 0.2500", "O": "0.0496 0.3811 0.5000; 0.9504 0.6189 0.0000; 0.3044 0.3060 0.8127; 0.5453 0.1170 0.5000; 0.3044 0.3060 0.1873; 0.4547 0.8830 0.0000; 0.1972 0.8038 0.6921; 0.1972 0.8038 0.3079; 0.8028 0.1962 0.8079; 0.6956 0.6940 0.6873; 0.8028 0.1962 0.1921; 0.6956 0.6940 0.3127"}}, "run_times": ["a search with the learned potential PET-MAD, 2 runs (20 atoms): 73 to 116 s each on 16 vCPUs (AMD EPYC, Intel Xeon).", "PBEsol relaxation in VASP, 4 runs (20 atoms): 159 to 284 s each on 16 vCPUs (AMD EPYC, Intel Xeon).", "PBEsol forces on displaced atoms in VASP, 5 runs (20 atoms): 776 to 1,229 s each on 16 vCPUs (AMD EPYC, Intel Xeon).", "r²SCAN+rVV10 relaxation in VASP, 2 runs (20 atoms): 809 to 884 s each on 16 vCPUs (AMD EPYC).", "PBEsol permittivity and Born charges by perturbation theory in VASP, 3 runs (20 atoms): 634 to 820 s each on 16 vCPUs (AMD EPYC, Intel Xeon).", "r²SCAN+rVV10 forces on displaced atoms in VASP, 5 runs (20 atoms): 831 to 1,154 s each on 16 vCPUs (AMD EPYC, Intel Xeon).", "r²SCAN+rVV10 relaxation under constant forces in VASP (20 atoms): 922 s on 16 vCPUs (AMD EPYC).", "r²SCAN+rVV10 levels on a fine mesh in VASP (20 atoms): 314 s on 16 vCPUs (Intel Xeon).", "PBEsol relaxation under constant forces in VASP (20 atoms): 156 s on 16 vCPUs (Intel Xeon).", "PBEsol levels on a fine mesh in VASP, 3 runs (20 atoms): 193 to 236 s each on 16 vCPUs (AMD EPYC).", "LDA relaxation in VASP, 2 runs (20 atoms): 197 to 355 s each on 16 vCPUs (AMD EPYC).", "LDA forces on displaced atoms in VASP, 2 runs (20 atoms): 530 to 1,022 s each on 16 vCPUs (AMD EPYC, Intel Xeon).", "LDA permittivity and Born charges by perturbation theory in VASP (20 atoms): 525 s on 16 vCPUs (AMD EPYC).", "LDA relaxation under constant forces in VASP (20 atoms): 219 s on 16 vCPUs (AMD EPYC).", "LDA levels on a fine mesh in VASP (20 atoms): 167 s on 16 vCPUs (Intel Xeon).", "HSE06 single point in VASP, 2 runs (20 atoms): 454 to 566 s each on 32 vCPUs (AMD EPYC).", "dielectric-dependent hybrid single point in VASP (20 atoms): 485 s on 32 vCPUs (AMD EPYC)."]}